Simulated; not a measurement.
{"molecule": "MnO(OH)2", "what": "How dihydroxooxomanganese ionises, takes up an electron and breaks into ions, in the gas", "formula": "H2MnO3", "ligands": {"OH": "hydroxo"}, "about": "Each species is calculated as one molecule in vacuum, in its lowest form found. Molecules are chosen to fill series, and some have never been made.", "series": ["The ions of MO(OH)2, in the gas", "The ions of Mn(O)X2, in the gas", "The ions of MnO(OH)ₙ, in the gas", "Ions by the loss of O from MO(OH)2, in the gas", "Ions by the loss of O from Mn(O)X2, in the gas", "Ions by the loss of O from MnO(OH)ₙ, in the gas", "Ions by the loss of OH from MO(OH)2, in the gas", "Ions by the loss of X from Mn(O)X2, in the gas"], "method": {"program": "PySCF 2.15.1, with density fitting. Our own code converges most of its orbitals, by direct minimisation, moves the atoms, and does some of its sums in a faster order.", "structures": "Relaxed in ωB97X-D3(BJ) and def2-TZVP (def2-SVP on C and H past 12 atoms), with core potentials beyond Kr, and with diffuse s and p functions for an anion. Differences of its forces gave the harmonic vibrations. Hirshfeld's charges and spins rest on spherical, spin-restricted Hartree–Fock atoms in their ground configurations, with fractional fillings.", "search": "A neutral's shapes, conformers and spins were searched with the learned potential OrbMol-v2, and then with DFT. Each ion was relaxed in its likely spins, first in def2-SVP, from the neutral's structure, from forms that the potential proposed and, with up to 8 atoms, from stretched and bent ones. It's the lowest form that any start reached, even if its bonds changed. Other isomers weren't searched for, and may lie lower.", "energies": "Differences of single points on those structures, with all electrons and scalar relativity (X2C), in x2c-TZVPPall with diffuse s, p and d functions (on H, x2c-TZVPall with a diffuse s). Each electronic state is the lowest found in ωB97X-D3(BJ), and the other methods start from it. Open shells are unrestricted, and so is a singlet where that was found to lower it. The main method is ωB97M-V, whose VV10 term is added after convergence, and B2GP-PLYP is a double hybrid. Each species has the spin that is lowest in ωB97M-V, unless all three other functionals put another lower. PBE0, and r²SCAN more so, tend to spread a hole or an extra electron too widely, which makes such ions too stable. An anion counts only if it holds its electron, in ωB97M-V and at its own structure, since the energy of one that doesn't depends on the basis.", "CCSD(T)": "On BHandHLYP's determinant of the same state, in x2c-QZVPPall with diffuse s to f functions (on H, x2c-TZVPPall with diffuse s and p). The empty orbitals are cut to the natural ones with fillings over about 10⁻⁴, and MP2 adds the rest. The valence is correlated, with the outer core of groups 1 to 12 and the filled d shell of groups 13 and 14. It isn't extrapolated to a complete basis.", "shared_terms": "Every method's value includes the same spin–orbit shift, from two-component X2C with Boettger's screening, in a split-valence basis, with 30% exact and 70% non-collinear Slater exchange, whose spin part is scaled where a transition metal's spin would otherwise change. In tests that scaling itself lowered a state by up to 0.14 eV (2% of an ionisation energy), and which states had it isn't recorded. The shift can also miss much of a degenerate level's lowering, which matters most in small radicals of heavy metals. Adiabatic values and thresholds are for 0 K, with the same unscaled zero-point energies. Vertical ones have none. An affinity is positive where the anion lies below the neutral.", "neutrals_whose_search_was_refined_in_PBE0-D3(BJ)_in_dft": ["OH"]}, "checks_against_measurements": ["On 24 measured vertical ionisation energies of transition metals' compounds (d⁰ and d¹⁰ halides and oxides, metallocenes and two carbonyls), ωB97M-V is off by a mean of 0.22 eV (2.3%), which passes the limit of 5% that was set beforehand, as do its trends. It had no case like this one, so this counts as unchecked.", "On 23 measured adiabatic ionisation energies of transition metals' compounds (small oxides, carbonyls, Cp compounds and three monofluorides), ωB97M-V is off by a mean of 0.22 eV (2.9%), which passes the limit of 5% that was set beforehand, as do its trends. It had no case like this one, so this counts as unchecked.", "On 36 measured adiabatic electron affinities of transition metals' compounds (mostly oxides and carbonyls, with only two halides), ωB97M-V is off by a mean of 0.20 eV (9.8%), which passes the limit of 12% that was set beforehand, as do its trends. It had no case like this one, so this counts as unchecked.", "On 14 measured vertical detachment energies (two thirds of them of metal halides' closed-shell anions), ωB97M-V is off by a mean of 0.13 eV (2.7%), but that is too few to judge. It gave no value for 1 more. Its mean signed error is -2.0%, and its largest is 0.22 eV. Its differences between related molecules are 17% off, and 5 of the 5 that are clearly not zero have the right sign. The other methods' mean errors are PBE0-D3(BJ) 11.1% on 14, r²SCAN-D4 15.0% on 14, B2GP-PLYP-D3(BJ) 5.4% on 14, CCSD(T) 1.2% on 14.", "On 16 measured thresholds of dissociative ionisation (of halomethanes, three hydrides and three carbonyls), ωB97M-V is off by a mean of 0.25 eV (2.1%), which passes the limit of 3% that was set beforehand, as do its trends. It had no case like this one, so this counts as unchecked.", "Vertical affinities and the other thresholds have no check of their own."], "check_of_the_search": "120 of these molecules, of up to 25 atoms, were drawn at random and calculated again from other starts, with twice the search. Of 63 main-group ones, 59 kept their ionisation energies and adiabatic affinity within 0.05 eV (about 0.5% of an ionisation energy), and in 1 a value changed by over 0.2 eV or only one search found the ion. Of 57 with a transition metal, 54 kept their ionisation energies and adiabatic affinity within 0.05 eV (about 0.5% of an ionisation energy), and in none a value changed by over 0.2 eV or only one search found the ion.", "check_in_a_second_code": "Psi4 1.11 repeated ωB97M-V's single points for 56 small molecules drawn at random, from its own first guess and with no search for the electronic state. Of 99 adiabatic ionisation energies and affinities, 88 agree within 0.02 eV (about 0.2% of an ionisation energy, or 1% of an affinity), and 9 differ by over 0.1 eV. In 8 of those Psi4's total energies are the higher, as they would be if it stopped in a higher state. The median difference is 0.3 meV. ", "doubts": ["Some of these results are doubtful; see the notes after them."], "ionisation": {"vertical_ionisation_energy": {"eV": {"ωB97M-V": 10.28, "PBE0-D3(BJ)": 10.11, "r²SCAN-D4": 9.58, "B2GP-PLYP-D3(BJ)": 10.33, "CCSD(T)": 10.05}, "agreement": "They agree on its sign, and span 0.75 eV (7% of ωB97M-V's).", "of_which_eV": {"spin–orbit": 0.0}}, "adiabatic_ionisation_energy": {"eV": {"ωB97M-V": 9.99, "PBE0-D3(BJ)": 9.86, "r²SCAN-D4": 9.34, "B2GP-PLYP-D3(BJ)": 9.65, "CCSD(T)": 9.72}, "agreement": "They agree on its sign, and span 0.65 eV (7% of ωB97M-V's).", "of_which_eV": {"zero-point": 0.0, "spin–orbit": 0.0}}, "the_ion's_relaxation_from_the_neutral's_structure_in_ωB97M-V_eV": -0.3, "the_orbital_that_is_emptied_in_ωB97M-V": {"percent_on": {"O 2p": 74, "Mn 3d": 25}, "rms_radius_Å": 1.2, "without_that_electron_it_is_a": "triplet"}}, "attachment": {"vertical_electron_affinity": {"eV": {"ωB97M-V": 1.45, "PBE0-D3(BJ)": 1.3, "r²SCAN-D4": 0.99, "B2GP-PLYP-D3(BJ)": 2.09, "CCSD(T)": 1.34}, "agreement": "They agree on its sign, and span 1.10 eV (76% of ωB97M-V's).", "of_which_eV": {"spin–orbit": 0.0}}, "adiabatic_electron_affinity": {"eV": {"ωB97M-V": 2.37, "PBE0-D3(BJ)": 2.16, "r²SCAN-D4": 1.8, "B2GP-PLYP-D3(BJ)": 2.59, "CCSD(T)": 2.23}, "agreement": "They agree on its sign, and span 0.79 eV (33% of ωB97M-V's).", "of_which_eV": {"zero-point": 0.02, "spin–orbit": 0.0}}, "anion's_vertical_detachment_energy": {"eV": {"ωB97M-V": 3.2, "PBE0-D3(BJ)": 3.01, "r²SCAN-D4": 2.7, "B2GP-PLYP-D3(BJ)": 3.15, "CCSD(T)": 3.24}, "agreement": "They agree on its sign, and span 0.54 eV (17% of ωB97M-V's).", "of_which_eV": {"spin–orbit": 0.0}}, "the_ion's_relaxation_from_the_neutral's_structure_in_ωB97M-V_eV": -0.9, "the_extra_electron's_orbital_in_the_relaxed_anion_in_ωB97M-V": {"percent_on": {"O 2p": 82, "Mn 3d": 15}, "rms_radius_Å": 1.3, "without_that_electron_it_is_a": "quartet"}}, "breaking": {"a_threshold_is": "The least energy that an electron has to bring, for two parts at rest in their lowest forms. An ion can appear later than that, since no barrier or rate of breaking is calculated, and attachment happens only at the molecule's resonances, which aren't calculated either. A negative threshold means that the step gives out energy. To break a bond into neutrals or an ion pair, an electron usually has to excite the molecule first, which can take several eV more than the energy given. Only the breaks that are listed were calculated, and another, such as one within a ligand or the loss of H2 or HX, may need less.", "breaks": [{"parts": [{"species": "Mn(OH)2", "name": "dihydroxomanganese", "spins": {"Mn(OH)2": "sextet", "Mn(OH)2⁺": "quintet", "Mn(OH)2⁻": "quintet"}, "in_ωB97M-V_eV": {"adiabatic ionisation energy": 9.26, "adiabatic electron affinity": 0.86}}, {"species": "O", "name": "oxygen atom", "spins": {"O": "triplet", "O⁺": "quartet", "O⁻": "doublet"}, "in_ωB97M-V_eV": {"adiabatic ionisation energy": 13.79, "adiabatic electron affinity": 1.47}}], "thresholds": [{"bond dissociation energy at 0 K": "MnO(OH)2 → Mn(OH)2 + O", "eV": {"ωB97M-V": 2.87, "PBE0-D3(BJ)": 2.99, "r²SCAN-D4": 3.97, "B2GP-PLYP-D3(BJ)": 2.18, "CCSD(T)": 3.07}, "agreement": "They agree on its sign, and span 1.79 eV (62% of ωB97M-V's).", "of_which_eV": {"zero-point": -0.13, "spin–orbit": 0.0}}, {"dissociative ionisation": "e⁻ + MnO(OH)2 → Mn(OH)2⁺ + O + 2 e⁻", "eV": {"ωB97M-V": 12.13, "PBE0-D3(BJ)": 12.15, "r²SCAN-D4": 12.77, "B2GP-PLYP-D3(BJ)": 11.62, "CCSD(T)": 12.49}, "agreement": "They agree on its sign, and span 1.15 eV (9% of ωB97M-V's).", "of_which_eV": {"zero-point": -0.09, "spin–orbit": 0.0}, "dissociation_energy_of_MnO(OH)2⁺_into_these_in_ωB97M-V_eV": 2.14}, {"dissociative ionisation": "e⁻ + MnO(OH)2 → Mn(OH)2 + O⁺ + 2 e⁻", "eV": {"ωB97M-V": 16.66, "PBE0-D3(BJ)": 16.82, "r²SCAN-D4": 17.66, "B2GP-PLYP-D3(BJ)": 15.83, "CCSD(T)": 16.58}, "agreement": "They agree on its sign, and span 1.83 eV (11% of ωB97M-V's).", "of_which_eV": {"zero-point": -0.13, "spin–orbit": 0.0}, "dissociation_energy_of_MnO(OH)2⁺_into_these_in_ωB97M-V_eV": 6.67}, {"dissociative attachment": "e⁻ + MnO(OH)2 → Mn(OH)2⁻ + O", "eV": {"ωB97M-V": 2.01, "PBE0-D3(BJ)": 2.32, "r²SCAN-D4": 3.27, "B2GP-PLYP-D3(BJ)": 1.58, "CCSD(T)": 2.39}, "agreement": "They agree on its sign, and span 1.69 eV (84% of ωB97M-V's).", "of_which_eV": {"zero-point": -0.14, "spin–orbit": 0.0}, "dissociation_energy_of_MnO(OH)2⁻_into_these_in_ωB97M-V_eV": 4.38}, {"dissociative attachment": "e⁻ + MnO(OH)2 → Mn(OH)2 + O⁻", "eV": {"ωB97M-V": 1.4, "PBE0-D3(BJ)": 1.62, "r²SCAN-D4": 2.48, "B2GP-PLYP-D3(BJ)": 0.8, "CCSD(T)": 1.68}, "agreement": "They agree on its sign, and span 1.68 eV (120% of ωB97M-V's).", "of_which_eV": {"zero-point": -0.13, "spin–orbit": 0.0}, "dissociation_energy_of_MnO(OH)2⁻_into_these_in_ωB97M-V_eV": 3.77}, {"ion pair": "e⁻ + MnO(OH)2 → Mn(OH)2⁺ + O⁻ + e⁻", "eV": {"ωB97M-V": 10.66, "PBE0-D3(BJ)": 10.78, "r²SCAN-D4": 11.28, "B2GP-PLYP-D3(BJ)": 10.24, "CCSD(T)": 11.09}, "agreement": "They agree on its sign, and span 1.04 eV (10% of ωB97M-V's).", "of_which_eV": {"zero-point": -0.09, "spin–orbit": 0.0}}]}, {"parts": [{"species": "MnO(OH)", "name": "hydroxooxomanganese", "spins": {"MnO(OH)": "quintet", "MnO(OH)⁺": "quartet", "MnO(OH)⁻": "sextet"}, "in_ωB97M-V_eV": {"adiabatic ionisation energy": 9.48, "adiabatic electron affinity": 1.95}}, {"species": "OH", "name": "hydroxyl radical", "spins": {"OH": "doublet", "OH⁺": "triplet", "OH⁻": "singlet"}, "in_ωB97M-V_eV": {"adiabatic ionisation energy": 12.98, "adiabatic electron affinity": 1.7}}], "thresholds": [{"bond dissociation energy at 0 K": "MnO(OH)2 → MnO(OH) + OH", "eV": {"ωB97M-V": 3.12, "PBE0-D3(BJ)": 3.14, "r²SCAN-D4": 3.79, "B2GP-PLYP-D3(BJ)": 2.65, "CCSD(T)": 3.41}, "agreement": "They agree on its sign, and span 1.14 eV (37% of ωB97M-V's).", "of_which_eV": {"zero-point": -0.19, "spin–orbit": 0.0}}, {"dissociative ionisation": "e⁻ + MnO(OH)2 → MnO(OH)⁺ + OH + 2 e⁻", "eV": {"ωB97M-V": 12.6, "PBE0-D3(BJ)": 12.54, "r²SCAN-D4": 12.71, "B2GP-PLYP-D3(BJ)": 12.32, "CCSD(T)": 12.77}, "agreement": "They agree on its sign, and span 0.45 eV (4% of ωB97M-V's).", "of_which_eV": {"zero-point": -0.15, "spin–orbit": 0.0}, "dissociation_energy_of_MnO(OH)2⁺_into_these_in_ωB97M-V_eV": 2.61}, {"dissociative ionisation": "e⁻ + MnO(OH)2 → MnO(OH) + OH⁺ + 2 e⁻", "eV": {"ωB97M-V": 16.09, "PBE0-D3(BJ)": 16.1, "r²SCAN-D4": 16.78, "B2GP-PLYP-D3(BJ)": 15.58, "CCSD(T)": 16.34}, "agreement": "They agree on its sign, and span 1.20 eV (7% of ωB97M-V's).", "of_which_eV": {"zero-point": -0.23, "spin–orbit": 0.0}, "dissociation_energy_of_MnO(OH)2⁺_into_these_in_ωB97M-V_eV": 6.11}, {"dissociative attachment": "e⁻ + MnO(OH)2 → MnO(OH)⁻ + OH", "eV": {"ωB97M-V": 1.17, "PBE0-D3(BJ)": 1.24, "r²SCAN-D4": 1.84, "B2GP-PLYP-D3(BJ)": 0.44, "CCSD(T)": 1.31}, "agreement": "They agree on its sign, and span 1.40 eV (120% of ωB97M-V's).", "of_which_eV": {"zero-point": -0.18, "spin–orbit": 0.0}, "dissociation_energy_of_MnO(OH)2⁻_into_these_in_ωB97M-V_eV": 3.54}, {"dissociative attachment": "e⁻ + MnO(OH)2 → MnO(OH) + OH⁻", "eV": {"ωB97M-V": 1.41, "PBE0-D3(BJ)": 1.56, "r²SCAN-D4": 2.18, "B2GP-PLYP-D3(BJ)": 0.92, "CCSD(T)": 1.63}, "agreement": "They agree on its sign, and span 1.26 eV (89% of ωB97M-V's).", "of_which_eV": {"zero-point": -0.18, "spin–orbit": 0.0}, "dissociation_energy_of_MnO(OH)2⁻_into_these_in_ωB97M-V_eV": 3.78}, {"ion pair": "e⁻ + MnO(OH)2 → MnO(OH)⁺ + OH⁻ + e⁻", "eV": {"ωB97M-V": 10.89, "PBE0-D3(BJ)": 10.96, "r²SCAN-D4": 11.09, "B2GP-PLYP-D3(BJ)": 10.58, "CCSD(T)": 10.99}, "agreement": "They agree on its sign, and span 0.51 eV (5% of ωB97M-V's).", "of_which_eV": {"zero-point": -0.14, "spin–orbit": 0.0}}]}], "notes": ["In ωB97M-V the lowest dissociative ionisation here is e⁻ + MnO(OH)2 → Mn(OH)2⁺ + O + 2 e⁻, at 12.13 eV. Another is lower in r²SCAN-D4.", "In ωB97M-V the lowest dissociative attachment here is e⁻ + MnO(OH)2 → MnO(OH)⁻ + OH, at 1.17 eV. It's the lowest in the other methods too."]}, "structures": [{"species": "MnO(OH)2", "spin": "quartet", "⟨S²⟩_in_ωB97M-V": 3.87, "spins_relaxed": ["doublet", "quartet"], "starts_relaxed": {"by the learned potential": 66, "by DFT": 12}, "in_ωB97X-D3(BJ)": {"parts": [{"part": "Mn", "count": 1, "Hirshfeld_charge_e": 0.61, "Hirshfeld_spin": 2.89}, {"part": "O", "count": 1, "distances_Å": {"Mn–O": 1.561}, "Hirshfeld_charge_e": -0.29, "Hirshfeld_spin": -0.05}, {"part": "OH", "count": 2, "distances_Å": {"Mn–O": 1.761}, "Hirshfeld_charge_e": -0.16, "Hirshfeld_spin": 0.08}], "angles_degrees": {"O–Mn–O": [119, 122]}, "zero_point_energy_eV": 0.783, "harmonic_wavenumbers_cm⁻¹": "136 138 197 244 275 642 660 694 795 1038 3901 3904", "atoms_Å": "Mn 0.000 0.000 0.000; O -0.162 -1.544 0.166; O -0.181 1.032 1.415; H 0.174 0.787 2.274; O 0.410 0.649 -1.585; H 1.045 0.217 -2.163"}}, {"species": "MnO(OH)2⁺", "spin": "triplet", "⟨S²⟩_in_ωB97M-V": 2.19, "spins_relaxed": ["singlet", "triplet", "quintet"], "electronic_energies_of_other_low_spins_over_this_one_eV": {"singlet": {"ωB97M-V": 0.38, "PBE0-D3(BJ)": 0.42, "r²SCAN-D4": 0.3, "B2GP-PLYP-D3(BJ)": -1.58, "note": "This is a mixture of spins (⟨S²⟩ is 0.82 in ωB97M-V), so the pure singlet's gap may differ much. It's probably about twice as large."}}, "starts_relaxed": {"by the learned potential": 78, "by DFT": 22}, "in_ωB97X-D3(BJ)": {"parts": [{"part": "Mn", "count": 1, "Hirshfeld_charge_e": 0.86, "Hirshfeld_spin": 2.11}, {"part": "O", "count": 1, "distances_Å": {"Mn–O": 1.514}, "Hirshfeld_charge_e": -0.02, "Hirshfeld_spin": -0.39}, {"part": "OH", "count": 2, "distances_Å": {"Mn–O": 1.68}, "Hirshfeld_charge_e": 0.08, "Hirshfeld_spin": 0.14}], "angles_degrees": {"O–Mn–O": [113, 122]}, "zero_point_energy_eV": 0.786, "harmonic_wavenumbers_cm⁻¹": "69 233 244 313 334 630 694 811 898 954 3744 3757", "atoms_Å": "Mn 0.000 0.000 0.000; O -0.357 -1.466 0.118; O 0.129 1.005 1.340; H 0.275 0.786 2.276; O 0.686 0.647 -1.390; H 1.182 0.210 -2.105"}}, {"species": "MnO(OH)2⁻", "spin": "quintet", "⟨S²⟩_in_ωB97M-V": 6.09, "spins_relaxed": ["singlet", "triplet", "quintet"], "starts_relaxed": {"by the learned potential": 56, "by DFT": 12}, "in_ωB97X-D3(BJ)": {"parts": [{"part": "Mn", "count": 1, "Hirshfeld_charge_e": 0.33, "Hirshfeld_spin": 3.75}, {"part": "O", "count": 1, "distances_Å": {"Mn–O": 1.676}, "Hirshfeld_charge_e": -0.59, "Hirshfeld_spin": 0.07}, {"part": "OH", "count": 1, "distances_Å": {"Mn–O": 1.867}, "Hirshfeld_charge_e": -0.34, "Hirshfeld_spin": 0.08}, {"part": "OH", "count": 1, "distances_Å": {"Mn–O": 1.913}, "Hirshfeld_charge_e": -0.39, "Hirshfeld_spin": 0.1}], "angles_degrees": {"O–Mn–O": [102, 114, 144]}, "zero_point_energy_eV": 0.767, "harmonic_wavenumbers_cm⁻¹": "128 182 184 311 391 534 583 640 755 865 3894 3899", "atoms_Å": "Mn 0.000 0.000 0.000; O 0.025 0.888 1.421; O -1.516 -1.074 -0.188; H -2.079 -0.950 0.580; O 0.967 -0.382 -1.606; H 0.522 -1.021 -2.165"}}], "notes_on_the_results": {"doubts": ["ωB97M-V is 0.43 eV from CCSD(T) for e⁻ + MnO(OH)2 → Mn(OH)2⁺ + O⁻ + e⁻ (and over 0.35 eV for 2 more thresholds), so the main value is unsure.", "CCSD(T) is unsure, since its triples move it by 1.18 eV for e⁻ + MnO(OH)2 → Mn(OH)2 + O⁺ + 2 e⁻ (and over 0.6 eV for the adiabatic ionisation energy and 8 more thresholds).", "The double hybrid lies 0.83 eV outside the other functionals' range for e⁻ + MnO(OH)2 → Mn(OH)2 + O⁺ + 2 e⁻ (and over 0.6 eV for the vertical electron affinity and 2 more thresholds). Either side may be wrong, as where one determinant describes a species badly.", "In the reference determinant of CCSD(T), MnO(OH)2 is a mixture of spins (⟨S²⟩ is 4.18, against 3.75 for a pure quartet), which makes CCSD(T) and B2GP-PLYP-D3(BJ) less sure.", "The methods disagree on the spin of MnO(OH)2⁺: the singlet is lower in B2GP-PLYP-D3(BJ), by up to 1.58 eV. The relaxed MnO(OH)2⁺ is taken as the triplet in every method.", "In ωB97M-V, MnO(OH)2⁺ is a mixture of spins (⟨S²⟩ is 2.19, against 2.00 for a pure triplet), and no energy is corrected for that.", "In the reference determinant of B2GP-PLYP-D3(BJ), MnO(OH)2⁻ is a mixture of spins (⟨S²⟩ is 6.52, against 6.00 for a pure quintet), which makes B2GP-PLYP-D3(BJ) less sure.", "In the reference determinant of CCSD(T), Mn(OH)2⁻ is a mixture of spins (⟨S²⟩ is 6.59, against 6.00 for a pure quintet), which makes CCSD(T) and B2GP-PLYP-D3(BJ) less sure.", "In ωB97M-V, MnO(OH) is a mixture of spins (⟨S²⟩ is 6.72, against 6.00 for a pure quintet), and no energy is corrected for that.", "In ωB97M-V, MnO(OH)⁺ is a mixture of spins (⟨S²⟩ is 4.38, against 3.75 for a pure quartet), and no energy is corrected for that.", "In ωB97M-V, MnO(OH)2⁺ at the neutral's structure is a mixture of spins (⟨S²⟩ is 2.45, against 2.00 for a pure triplet), and no energy is corrected for that.", "In ωB97M-V, MnO(OH)2 at the anion's structure is a mixture of spins (⟨S²⟩ is 4.39, against 3.75 for a pure quartet), and no energy is corrected for that."]}, "run_times": ["search over shapes, conformers and spins, with the learned potential OrbMol-v2, 3 runs (4 to 6 atoms): 21 to 38 s each on 4 vCPUs (AMD EPYC).", "ωB97X-D3(BJ) relaxations of a neutral species, with its vibrations, and its single points in four functionals and with spin–orbit coupling, and its ions at that structure, its Hartree–Fock orbitals and its dipole in small fields, in PySCF, 5 runs (1 to 6 atoms): 21 to 1,081 s each on 4 vCPUs (AMD EPYC, Intel Xeon).", "CCSD(T) in a quadruple-zeta basis, in PySCF, 6 runs (6 atoms): 423 to 1,123 s each on 16 vCPUs (AMD EPYC, Intel Xeon).", "search over the ions' shapes, conformers and spins, with the learned potential OrbMol-v2, 3 runs (4 to 6 atoms): 27 to 86 s each on 4 vCPUs (AMD EPYC).", "ωB97X-D3(BJ) relaxations of a cation, with its vibrations, and its single points in four functionals and with spin–orbit coupling, in PySCF, 5 runs (1 to 6 atoms): 7 to 1,569 s each on 4 vCPUs (AMD EPYC).", "ωB97X-D3(BJ) relaxations of an anion, with its vibrations, and its single points in four functionals and with spin–orbit coupling, in PySCF, 5 runs (1 to 6 atoms): 10 to 1,144 s each on 4 vCPUs (AMD EPYC).", "CCSD(T) in a quadruple-zeta basis, in PySCF, 12 runs (4 to 5 atoms): 106 to 511 s each on 8 vCPUs (AMD EPYC, Intel Xeon).", "CCSD(T) in a quadruple-zeta basis, in PySCF, 6 runs (1 to 2 atoms): 5 to 10 s each on 4 vCPUs (AMD EPYC)."]}